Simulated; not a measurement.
{"step": "CH3CH2CH2CH3* → CH3CH2CH2CH2* + H*", "face": "C49-TiSi₂(021)", "about": "Part of a network of reactions for the thermal atomic layer deposition of TiSi2 on itself. The slab was cut from the crystal at rev-vdW-DF2's lattice (a = 3.537, b = 13.585, c = 3.572 Å), and is 8.6 Å thick, with its lowest 56% of atoms held and Si outermost. In rev-vdW-DF2 it had the lowest surface energy, by only 0.1%, of 34 endings of 9 low-index faces that aren't polar, each in its smallest cell, at chemical potentials midway between those of the film's equilibria with its two neighbouring solids. In rev-vdW-DF2's tests of this slab with Cl, CO and an adatom, a finer k-mesh than the energies' moved an energy of adsorption by up to 0.010 eV (0.7%), a wider cell (where the site was the same) by 0.01 eV (0.8%), and more held layers by 0.04 eV (3.3%), where the percentages are of those energies' mean size. By rev-vdW-DF2's static energies this ending would take up more Si even at the film's Si-poor limit, so a lone fragment here binds to a face that would probably be partly covered. The solid TiSi2 of a cycle's reactions is the usual form, against which this one's static energy is -0.015 eV an atom in rev-vdW-DF2. The film is taken to be this form of the crystal, though it may grow in another, or be amorphous.", "method": "Plane-wave PAW DFT in our DFT code. rev-vdW-DF2 made the structures and vibrations, from starts that learned potentials proposed, and r²SCAN+rVV10, optB88-vdW and RPBE are single points on those structures. optB88-vdW is close kin to rev-vdW-DF2, so their agreement shows little, and RPBE has no dispersion, so it binds large fragments too weakly. A star marks what is adsorbed. Each fragment is alone in its cell on a clean face, where a film that grows is crowded and rough. Energies are electronic, with no zero-point energy unless they say so. The slab is Ti30Si60, with its lowest 50 atoms held, in a cell of 1.36 nm² by 27.5 Å, with a dipole correction. Its k-mesh is 2×2 shifted for structures and 3×3 for energies, which are extrapolated from a Gaussian smearing of 0.2 eV. Each energy had a search for lower electronic states. rev-vdW-DF2's also tested for a magnet, and the other methods have spin only where it found one. Wavenumbers are with the slab held still, so by the reduced mass the stretch of a bond to one of its atoms is too low, by up to about half where that atom is much the lighter. Reactants and products are each at their lowest found, and apart, from runs that aren't among those timed here. Free molecules and solids were relaxed in rev-vdW-DF2 too, in cells and meshes of their own, and each method has one cutoff for them and the slab. Atoms count as bonded within 1.22 times the sum of their covalent radii plus 0.1 Å, and hollows of different stacking aren't told apart.", "search": "The learned potential PET-MAD began 18 scans and 40 guesses with the bonds half made, and refined the lowest, which it also tried at 24 other places. Another learned potential climbed from 32 copies of the lowest tops. DFT tried 4 of the lowest paths, and a lower one may exist. Moves between sites and conformers are taken to be faster than the step. One calculator jumped between all these structures, which is the likely cause of any warning on its trajectory's energy.", "known_errors": ["Against 15 barriers of small molecules on Ru, Rh, Ir and NiAl, derived from measurements (three are those of functionals that match molecular beams, one of them RPBE), the mean absolute error was 0.41 eV (46% of the mean size) in rev-vdW-DF2, 0.50 (55%) in r²SCAN+rVV10, 0.35 (39%) in optB88-vdW and 0.16 (18%) in RPBE. On average rev-vdW-DF2 put the 7 from the gas 0.56 eV (77%) too low, the 5 splittings on the surface 0.29 eV (31%) too low and the 3 recombinations 0.28 eV (22%) too high. In rev-vdW-DF2, 29 differences between them of over 0.2 eV (0.87 on average) were 58% off, and 86% had the right sign. So rev-vdW-DF2 missed our pass mark (0.2 eV and 25%, with differences under 50% off and 85% right in sign). RPBE met it. Trends between faces are barely tested. No measured case had a halogen, a precursor or a large ligand, or was on Mo or a silicide.", "A random 162 steps were searched again on PET-MAD alone, about three times as hard and from another seed. In rev-vdW-DF2 its top was over 0.1 eV lower (about 14% of a typical barrier) in 24, and that much higher in 11. Only 10 of the lower ones were converged saddles that lead to the products, and those were at most 0.5 eV lower.", "As a test of the program alone, VASP made r²SCAN+rVV10 single points on the same structures for 1099 steps of smaller fragments without spin. Its barriers differed from our DFT code's by a mean 0.004 eV (0.6% of their mean size), and by at most 0.03."], "outcome": "The top is a saddle that was converged on DFT's forces, with a negative curvature along its mode. DFT relaxations from its two sides gave the structures before and after it. Those could stop at 0.05 eV/Å, so either may be a shelf and no true minimum.", "top_above_the_reactants_eV": {"rev-vdW-DF2": 1.57, "r²SCAN+rVV10": 1.64, "optB88-vdW": 1.64, "RPBE": 1.96, "range": "0.39 eV, 23% of their mean size (0.07 eV without RPBE)"}, "top_above_the_free_molecule_eV": {"rev-vdW-DF2": 1.22, "r²SCAN+rVV10": 1.29, "optB88-vdW": 1.19, "RPBE": 2.14, "range": "0.95 eV, 65% of their mean size (0.10 eV without RPBE)", "signs": "agree"}, "reaction_energy_eV": {"rev-vdW-DF2": -0.5, "r²SCAN+rVV10": -0.69, "optB88-vdW": -0.42, "RPBE": -0.01, "range": "0.68 eV, 168% of their mean size (0.27 eV without RPBE)", "signs": "too near zero to tell"}, "rates": {"about": "By transition-state theory, at kT/h over the highest in free energy of the top and the two sides, with no tunnelling, diffusion or count of equivalent paths. Where two fragments meet, a constant is per site, and is to be multiplied by both coverages. The adsorbate's atoms vibrate harmonically on a rigid slab, with imaginary modes and those under 50 cm⁻¹ raised to that, which understates the entropy of what is loosely bound.", "°C": [200, 300, 400], "forward": {"rev-vdW-DF2_zero_point_change_to_the_top_eV": -0.13, "rev-vdW-DF2_prefactor_over_the_top_at_300_°C_per_s": "1.5e+11", "log10_rate_constant_per_s": {"rev-vdW-DF2": [-4.2, -1.5, 0.4], "r²SCAN+rVV10": [-4.8, -2.1, -0.1], "optB88-vdW": [-4.9, -2.1, -0.1], "RPBE": [-8.3, -4.9, -2.5], "range": [4.1, 3.4, 2.9], "range_without_RPBE": [0.7, 0.6, 0.5]}}, "backward": {"rev-vdW-DF2_zero_point_change_to_the_top_eV": -0.02, "rev-vdW-DF2_prefactor_over_the_top_at_300_°C_per_s": "1.0e+13", "log10_rate_constant_per_s": {"rev-vdW-DF2": [-9.0, -5.1, -2.4], "r²SCAN+rVV10": [-11.6, -7.2, -4.2], "optB88-vdW": [-8.8, -4.9, -2.2], "RPBE": [-7.8, -4.1, -1.5], "range": [3.8, 3.1, 2.7], "range_without_RPBE": [2.8, 2.3, 2.0]}}, "from_the_gas": {"about": "Of an ideal gas that is trapped at every collision, and then either leaves or takes this step, on 15 sites a nm².", "collisions_per_site_and_s_at_10_Pa": [11000.0, 9600.0, 8900.0], "log10_chance_per_collision": {"rev-vdW-DF2": [-16.3, -14.1, -12.6], "r²SCAN+rVV10": [-17.0, -14.7, -13.0], "optB88-vdW": [-16.0, -13.9, -12.3], "RPBE": [-26.1, -22.2, -19.4], "range": [10.1, 8.3, 7.1], "range_without_RPBE": [1.0, 0.8, 0.7]}}}, "in_rev-vdW-DF2": {"apart": {"CH3CH2CH2CH3*": "no bond to the slab", "CH3CH2CH2CH2*": "C to 1 Si; H to 1 Ti", "H*": "H to 1 Si"}, "along_the_path": {"before": {"eV_against_the_top_on_the_structures_mesh": -1.54, "parting_C11–H14_Å": 1.1, "bonded": "no bond to the slab"}, "top": {"eV_against_the_top_on_the_structures_mesh": 0.0, "parting_C11–H14_Å": 2.16, "bonded": "C to 1 Ti; H to 1 Si and 1 Ti"}, "after": {"eV_against_the_top_on_the_structures_mesh": -1.6, "parting_C11–H14_Å": 4.22, "bonded": "C to 1 Si; H to 1 Si"}}, "at_the_top": {"bonds_to_the_slab_Å": {"C11–Ti(s)": [2.53], "H14–Si(s)": [1.56], "H14–Ti(s)": [1.98]}, "own_bonds_Å": {"C1–C5": 1.53, "C5–C8": 1.53, "C8–C11": 1.53}, "bader_charge_e": -0.94, "bader_charges_e": {"C1": 0.03, "C5": 0.05, "C8": 0.04, "C11": -0.32}, "work_function_eV": {"clean": 4.95, "with_it": 4.7}, "d_band_centre_of_the_bonded_atoms_when_clean_eV": 1.01, "largest_move_of_a_slab_atom_Å": 0.31, "wavenumbers_cm-1": "84i 44 62 80 118 149 243 260 296 440 539 552 697 824 840 927 956 992 1013 1045 1102 1149 1224 1270 1276 1330 1362 1399 1405 1424 1446 1450 1728 2863 2880 2900 2916 2931 2931 2957 2992 3004", "structure_Å": "C1 0.00 0.00 3.63; H2 -0.76 -0.78 3.77; H3 0.28 0.38 4.62; H4 0.89 -0.48 3.19; C5 -0.51 1.12 2.72; H6 -1.43 1.57 3.15; H7 -0.81 0.67 1.76; C8 0.53 2.21 2.50; H9 1.42 1.75 2.02; H10 0.89 2.54 3.49; C11 0.08 3.45 1.73; H12 -0.95 3.74 2.01; H13 0.71 4.31 2.00; H14 -1.36 2.38 0.51; Ti(s) -0.33 3.49 -0.76; Si(s) -2.12 1.47 -0.49"}}, "notes": ["In RPBE the reactant lies above the free molecule at this structure, so that method's rates here mean little.", "No barrier was sought between the gas and its adsorbed state."], "run_times": ["a search for a fragment's poses with the learned potential PET-MAD (104 atoms): 690 s on 16 vCPUs (Intel Xeon).", "a search for a step's saddles with the learned potential PET-MAD (104 atoms): 2,293 s on 16 vCPUs (Intel Xeon).", "rev-vdW-DF2 search for a saddle and its ends in our DFT code, with the learned potential PET-MAD choosing the steps, 2 runs (104 atoms): 1,470 to 1,920 s each on 16 vCPUs (AMD EPYC, Intel Xeon).", "rev-vdW-DF2 relaxation of a slab in our DFT code (90 atoms): 52 s on 16 vCPUs (Intel Xeon).", "rev-vdW-DF2 single point on a slab in our DFT code, with a search for lower electronic states, 3 runs (90 to 104 atoms): 22 to 374 s each on 16 vCPUs (AMD EPYC).", "r²SCAN+rVV10 single point on a slab in our DFT code, with a search for lower electronic states, 2 runs (90 to 104 atoms): 124 to 628 s each on 16 vCPUs (AMD EPYC, Intel Xeon).", "optB88-vdW single point on a slab in our DFT code, with a search for lower electronic states, 2 runs (90 to 104 atoms): 68 to 192 s each on 16 vCPUs (Intel Xeon).", "RPBE single point on a slab in our DFT code, with a search for lower electronic states, 2 runs (90 to 104 atoms): 38 to 131 s each on 16 vCPUs (AMD EPYC, Intel Xeon).", "searches for saddles and their ends with a learned potential, and not DFT (104 atoms): 25 s on one shared H100.", "rev-vdW-DF2 force constants of an adsorbate by finite differences in our DFT code, 3 runs (104 atoms): 319 to 985 s each on 16 vCPUs (AMD EPYC)."]}